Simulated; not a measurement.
{"formula": "Co6ZnAl5", "space_group": "Cmmm", "property": "Bader charges", "method": {"name": "r²SCAN, with Bader's analysis of the density", "program": "our DFT code", "known_error": "In our tests on over 100 crystals, our DFT code's and VASP's mean charges of an element differed by 0.01 e in the median, and by about 0.3 e at most, in perchlorates, where our DFT code's match a calculation with all the electrons."}, "notes": ["Sites are numbered by element in the order of the structure's list, and are given only where an element's atoms differ by 0.05 e or more.", "A Bader charge is not an oxidation state: in a salt it's usually smaller, and in an alloy it also counts how the atoms share the space.", "Our own script averages the atoms' charges, and gives any maximum of the density on a bond between two like atoms of a non-metal or metalloid to those atoms.", "Electrons between the atoms, as in an electride, count as an atom's unless the density has a maximum there.", "The remaining notes are on the crystal's structure and ground state.", "r²SCAN puts the magnetic metals Cr, Fe and Co too low in energy beside many of their compounds, so one that has been made can seem unstable, most of all where that element is among its competing phases."], "caution": "The crystal's structure or ground state is in some doubt; see the notes after the results.", "values": {"mean_charges_e": {"Co": -1.72, "Zn": 0.14, "Al": 2.03}, "charges_of_unlike_sites_e": {"Co1": -1.59, "Co2": -1.78, "Al1": 2.03, "Al2": 2.0, "Al3": 2.07}, "mean_basin_volumes_Å3": {"Co": 16.7, "Zn": 10.8, "Al": 4.9}}, "structure": {"cell": {"a": 3.997, "b": 11.994, "c": 5.645}, "sites": [["Co", "4k", 0, 0, 0.2529], ["Co", "8n", 0, 0.3322, 0.2507], ["Zn", "2b", 0.5, 0, 0], ["Al", "2c", 0.5, 0, 0.5], ["Al", "4i", 0, 0.1657, 0], ["Al", "4j", 0, 0.1669, 0.5]], "relaxed_in": "r²SCAN", "starting_structure": "a calculated one from the Alexandria database"}, "ground_state": {"method": "r²SCAN", "program": "our DFT code", "energy_above_hull_meV_per_atom": 28, "magnetic_order": "antiferromagnetic", "kind_of_order_is_decided_in_this_method": false}, "notes_on_the_results": {"notes": ["The remaining notes are on the crystal's structure and ground state.", "The magnetic order is undecided, since the lowest states are too close to rank with confidence. DFT often gives a metal weak moments that the real one lacks, so this one's may not be real."]}, "run_times": {"this_property": ["Our DFT code, r²SCAN single point with Bader charges (12 atoms, 648 k-points, spin-polarised): 1.9 min on 16 vCPUs (AMD EPYC)."]}}